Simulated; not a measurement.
{"formula": "Np(PO4)F", "space_group": "Pnma", "property": "altermagnetism and spin splitting", "method": {"name": "r²SCAN+U (U = 1 eV on Np)", "program": "dft", "known_error": "Its classing of a given order agreed with a second analysis for all 137 antiferromagnets in our tests, so it is as sure as the calculated order and structure."}, "notes": ["These values belong to the calculated collinear order, which may well not be the real one, and another order would have others.", "In the calculated order, spins are opposed in all of the Np–Np pairs at 4.09 Å and in none at 4.51 Å. The real crystal's pattern can be another.", "The values leave out spin–orbit coupling.", "The remaining notes are on the crystal's structure and ground state.", "The moments on neptunium are the spins alone, without the orbital moment, which opposes the spin and is usually as large or larger. The real moments on neptunium, and their order, may be quite different, or they may vanish.", "r²SCAN+U can choose the wrong magnetic order, or give one to a crystal that really has none."], "values": {"is_altermagnet": false, "largest_spin_moment_within_a_sphere_μB": 2.6, "best_other_order_less_best_altermagnet_meV_per_magnetic_atom": -1.8}, "structure": {"cell": {"a": 8.679, "b": 6.959, "c": 6.328}, "sites": [["Np", "4c", 0.0541, 0.25, 0.152], ["P", "4c", 0.3953, 0.25, 0.8164], ["O", "4c", 0.0043, 0.25, 0.4947], ["O", "4c", 0.2283, 0.25, 0.8839], ["O", "8d", 0.0681, 0.5769, 0.1691], ["F", "4c", 0.2858, 0.25, 0.3095]], "relaxed_in": "r²SCAN+U (U = 1 eV on Np)", "starting_structure": "a calculated one from the Materials Project"}, "ground_state": {"method": "r²SCAN+U", "program": "dft", "energy_above_hull_meV_per_atom": 0, "magnetic_order": "antiferromagnetic"}, "notes_on_the_results": {"notes": ["It isn't an altermagnet, since an inversion takes one spin's atoms to the other's, which makes the two spins' bands the same at every k-point. Of the orders that were searched, the best altermagnet lies 1.8 meV per Np higher. That compares the best order of each sort on the structure and k-points of the search's rougher runs, and so leaves out what each gains by relaxing."]}}